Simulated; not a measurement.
{"formula": "LaYCu2O2Se2", "space_group": "P4mm", "property": "lattice thermal conductivity", "of": {"temperature_K": 600}, "method": {"name": "the phonons' Boltzmann equation with three-phonon, four-phonon and isotope scattering, and wave-like tunnelling between branches, on forces from r²SCAN", "program": "The DFT code, phono3py 4.13 and FourPhonon 1.3, with our own scripts for the force constants", "known_error": "In our tests near 300 K, some in PBEsol, crystals that were too anharmonic for this method or had imaginary modes came out at 0.3 to 4 times the measured value."}, "notes": ["La and Y are ordered here on sites with like surroundings, over which a real sample may mix them at random. The conductivity is the ordered model's. Scattering by disorder is left out, so the disordered alloy's may be several times lower, above all where it mixes unlike masses.", "An element's sites are numbered in the order in which the structure lists them.", "Wavevectors q are in the reciprocal axes of the conventional cell.", "The remaining notes are on the crystal's structure and ground state.", "r²SCAN binds monovalent Cu in oxides too weakly against divalent Cu and the metal, by about 0.1 eV for each Cu atom in our test against measurement. So it makes Cu₂O unstable against CuO and Cu, though the real one is stable.", "r²SCAN puts Cu's and Ag's filled d levels too high, so such a compound's gap is typically 0.6 to 1.1 eV too narrow, and can close."], "caution": "Some of these results are doubtful; see the notes after them.", "structure": {"cell": {"a": 3.966, "c": 8.777}, "sites": [["La", "1a", 0, 0, 0], ["Y", "1b", 0.5, 0.5, 0.2681], ["Cu", "2c", 0.5, 0, 0.6329], ["O", "2c", 0.5, 0, 0.1476], ["Se", "1a", 0, 0, 0.461], ["Se", "1b", 0.5, 0.5, 0.8084]], "relaxed_in": "r²SCAN", "starting_structure": "a calculated one from the Open Quantum Materials Database"}, "values": {"conductivity_W_per_m_K": null}, "ground_state": {"method": "r²SCAN", "program": "dft", "energy_above_hull_meV_per_atom": 19, "magnetic_order": "none"}, "notes_on_the_results": {"notes": ["The conductivity isn't settled, since at 600 K the calculated widths of its phonons are on average 36.2% of their frequencies, counting none as over 100%, and we trust this perturbation theory only up to 8%. Without four-phonon scattering, whose calculated rates are unsure once they are so high, the mean width would be 17.4%. The fitted force constants give no imaginary phonon.", "The solution itself came to 0.97 W/(m K), as a mean over directions. That and the figures below may be far off, and count as no values. In our tests, crystals that were too anharmonic mostly came out at 0.4 to 0.9 times their measured conductivities, but CuI at 4 times. The force constants were fitted to the forces in 140 randomly displaced supercells, with Born charges found by perturbation theory with r²SCAN.", "By direction, the solution came to 1.29 W/(m K) in the plane of a and b, and 0.32 along c.", "The heat capacity is 2.34 MJ/(m³ K). In displacements as large as classical thermal motion's, the cubic forces are 26% of the harmonic ones. The strongest bonds set that figure, which says little of a loosely held atom. Over all the modes, most of which carry little heat, the phonons' widths are on average 36.2% of their frequencies, and would be 17.4% without four-phonon scattering. Four-phonon collisions make 18% of the scattering of those that carry the heat.", "Half of the heat is carried by phonons below 368 cm⁻¹, and nine tenths below 483, in a spectrum that reaches 568 and whose widest gap runs from 233 to 301. Half is carried by free paths of over 1.2 nm, in modes that hold 6.7% of the heat capacity. Half is carried by phonons that are faster than 3.0 km/s, and half by those that live longer than 0.38 ps. These medians follow whichever modes still carry the heat, so more scattering can raise them. Those figures are of the mean over directions. In the worst one, half of the heat is carried by modes that hold 0.12% of the heat capacity, and the carriers' velocities have a median component that way of 2.0 km/s, and their lifetimes a median of 0.84 ps. In the best, those are 5.0%, 2.3 km/s and 0.37 ps.", "By frequency, in steps of 100 cm⁻¹ from zero, the shares of the heat are 15, 13, 3, 35, 26 and 8%. By branch, counted from the lowest at each wavevector, the first 6 carry 3, 5, 4, 0, 0 and 0%, and the other 18 together 88%.", "These are the 8 modes with the largest shares of the heat on this mesh of 1,183 wavevectors, each with its number of equivalent wavevectors, its frequency, speed and lifetime, and their joint share: branch 3 at q = (1/13, 0, 0), ×4, 33 cm⁻¹, 4.6 km/s, 2.1 ps, 1.3%; branch 2 at q = (1/13, 1/13, 0), ×4, 27 cm⁻¹, 2.8 km/s, 6.8 ps, 1.2%; branch 3 at q = (0, 0, 1/7), ×2, 22 cm⁻¹, 3.9 km/s, 7.0 ps, 1.2%; branch 21 at q = (1/13, 0, 1/7), ×8, 386 cm⁻¹, 10 km/s, 0.34 ps, 1.1%; branch 21 at q = (2/13, 1/13, 3/7), ×16, 421 cm⁻¹, 6.6 km/s, 0.42 ps, 1.1%; branch 2 at q = (1/13, 0, 0), ×4, 16 cm⁻¹, 2.3 km/s, 5.6 ps, 0.8%; branch 21 at q = (1/13, 1/13, 1/7), ×8, 407 cm⁻¹, 7.9 km/s, 0.42 ps, 0.8%; branch 21 at q = (1/13, 1/13, 2/7), ×8, 390 cm⁻¹, 8.2 km/s, 0.38 ps, 0.7%. The modes nearest Γ also stand for the longer waves that the mesh misses, so their shares, and those of the lowest frequencies, depend on the mesh. The four-phonon rates are sampled at random, so the lifetime and share of a mode that is scattered mostly that way can be far off.", "It would be 42% higher without four-phonon scattering, the same with one isotope of each element, and 2% lower by relaxation times, which treat every collision as resisting the flow. The rise without four-phonon scattering is more than those collisions' share suggests, partly since it rests on modes with little other scattering, which are sampled coarsely. Tunnelling between modes gives 27% of it, or 0.26 W/(m K), which is left out of the shares of the heat above. Our own correction for the longest sound waves, which phono3py's mesh samples poorly, gives 2% of the conductivity. In grains of 100 nm, whose walls scatter every phonon, it is 0.95 W/(m K), or 98% as much. That includes 0.26 W/(m K) of tunnelling, which was calculated again with the walls' scattering added to the modes' widths. Of the heat in those grains, tunnelling aside, half is carried below 368 cm⁻¹ and nine tenths below 484, and the lowest three branches carry 11%. With tunnelling, the conductivity within such a grain is 1.27 W/(m K) along a, 1.27 along b and 0.31 along c. Tunnelling isn't calculated again for the mean values without four-phonon scattering and with one isotope of each element, but is held at 0.26 W/(m K).", "By the fitted force constants, the lowest optical mode at Γ is 53 cm⁻¹, moving the atoms mostly perpendicular to c, with 56% of its kinetic energy on Cu and 33% on Se (27% on Se1); and the lowest mode of the waves that double the cell, at Z, is 24 cm⁻¹, moving the atoms mostly perpendicular to c, with 33% of its kinetic energy on La, 23% on Y, 19% on Cu and 17% on Se (17% on Se2). Under 40 cm⁻¹ the fit can be off by tens of cm⁻¹, and can hide a weak instability. A mode can be low because its atoms are heavy, so these shares needn't show which atom is held most loosely.", "At 600 K its phonons are strongly damped. Heat then also shifts their frequencies, which is left out, and can change the value by a third or more.", "A separate calculation of its harmonic spectrum, by frozen waves, found no imaginary mode at its own wavevectors."]}, "run_times": {"this_property": ["Drawing of randomly displaced supercells: 2 s on 4 vCPUs (AMD EPYC).", "r²SCAN single point, 106 runs: from 17 s (24 atoms, 12 k-points) to 49 s (40 atoms, 2×2×2 k-mesh) on 4 vCPUs (AMD EPYC), summing to 58 min.", "r²SCAN single point, 38 runs: from 7 s (40 atoms, 10 k-points) to 36 s (40 atoms, 3×3×3 k-mesh) on 16 vCPUs (AMD EPYC), summing to 9.4 min.", "r²SCAN DFPT permittivity and Born charges with their ground state (8 atoms, 100 k-points, 324-point k-mesh for the density and further k-points of its own for the field's response): 96 s on 4 vCPUs (AMD EPYC).", "phono3py and FourPhonon, phonon Boltzmann transport with three-phonon scattering and randomly sampled four-phonon processes, after a fit of force constants to given forces (8 atoms, 1,183 three-phonon q-points): 4.2 min on 16 vCPUs (AMD EPYC).", "Together these used 7.6 vCPU-hours."]}}